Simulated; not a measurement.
{"formula": "Mn6NiPdN2", "space_group": "P4/mmm", "property": "orbital make-up of the electronic states", "method": {"name": "r²SCAN, with Löwdin's projections of the states", "program": "our DFT code", "known_error": "In our tests on 61 crystals, our DFT code and VASP agreed within 0.05 eV on a centre and 1 point on a share nine times in ten, but another choice of orbitals often changes a share by 10 to 60% of itself, and typically moves a centre by 0.1 eV, or by 0.3 for an early metal's d and 0.7 for a metal's p."}, "notes": ["Our DFT code projects the states on free atoms' orbitals, made orthogonal by Löwdin's method, and our own script averages over energy, so counts and shares are approximate.", "A shell's centre is the mean energy of the middle 80% of its filled states, over all its element's atoms, and its marks are the means around their 10% and 90% points. Its count includes its share of the bonds, so a formally empty shell has one too.", "What a shell has below the lowest energy that is counted, as in the 2s bands of N, O and F, is left out, so its count can be short.", "Energies are from the Fermi level, and states are counted down to −12 eV. A shell may have gaps between its marks, so its centre is a mean and needn't be a level. Weight in a distant band can pull a mark far out, and the centre too.", "Densities of states are of both spins, and are converged to about 5%, except beside narrow peaks and in dips. Those at the Fermi level are averaged over about 0.1 eV, so beside a steep edge they take in its tail.", "The rest of the states lies in shells that aren't named, such as most elements' outer s, or in no orbital, as between the atoms. Most metals' empty p shells aren't projected on, so their neighbours' counts and shares take in part of that weight.", "The remaining notes are on the crystal's structure and ground state.", "r²SCAN can give a metal moments that are too large, or that the real one lacks, and can choose the wrong order.", "r²SCAN's large moments on Mn made several metals' volumes over 5% too large in our tests."], "caution": "The crystal's structure or ground state is in some doubt; see the notes after the results.", "structure": {"cell": {"a": 3.95, "c": 7.777}, "sites": [["Mn", "1a", 0, 0, 0], ["Mn", "1b", 0, 0, 0.5], ["Mn", "4i", 0, 0.5, 0.2405], ["Ni", "1c", 0.5, 0.5, 0], ["Pd", "1d", 0.5, 0.5, 0.5], ["N", "2g", 0, 0, 0.2488]], "relaxed_in": "r²SCAN", "starting_structure": "a calculated one, made by putting other elements into a structure from the Materials Project or the Crystallography Open Database and relaxing it with the learned potential PET-OMat"}, "values": {"filled_shells": {"Mn 3d": {"electrons_per_atom": 5.5, "centre_eV": -3.23, "lower_mark_eV": -5.7, "upper_mark_eV": -1.2}, "Ni 3d": {"electrons_per_atom": 8.9, "centre_eV": -1.62, "lower_mark_eV": -3.0, "upper_mark_eV": -0.9}, "Pd 4d": {"electrons_per_atom": 9.4, "centre_eV": -3.21, "lower_mark_eV": -4.6, "upper_mark_eV": -1.9}, "N 2p": {"electrons_per_atom": 4.4, "centre_eV": -6.36, "lower_mark_eV": -7.9, "upper_mark_eV": -2.7}}, "states_at_the_fermi_level_per_eV_per_atom": 0.45, "mean_states_per_eV_per_atom_in_ranges_from_the_fermi_level": {"−1.5 to 0 eV": 0.69, "−0.3 to 0 eV": 0.56, "0 to 0.3 eV": 0.36, "0 to 1.5 eV": 0.68}, "shares_at_the_fermi_level_percent": {"Mn 3d": 60, "Ni 3d": 11, "Pd 4d": 4, "N 2p": 3, "the rest": 21}, "states_at_the_fermi_level_per_eV_per_atom_of_its_element": {"Mn 3d": 0.45, "Ni 3d": 0.5, "Pd 4d": 0.2, "N 2p": 0.077}}, "ground_state": {"method": "r²SCAN", "program": "our DFT code", "energy_above_hull_meV_per_atom": 27, "magnetic_order": "ferrimagnetic"}, "notes_on_the_results": {"notes": ["Within 1.5 eV of the Fermi level the density of states, per eV and atom and averaged over about 0.1 eV, is highest (1.91) at the lower end of that range. Within 1.5 eV of the Fermi level it is lowest (0.24) at +0.50 eV.", "The remaining notes are on the crystal's structure and ground state.", "In its magnetic order, a distortion shifts atoms by up to 0.05 Å, which is averaged out in the structure that is given."]}, "run_times": {"this_property": ["Our DFT code, r²SCAN single point with density of states (10 atoms, 405 k-points, 2,601-point k-mesh for the density of states, spin-polarised): 79 s on 16 vCPUs (AMD EPYC)."]}}